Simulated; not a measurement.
{"formula": "La2YScS6", "space_group": "P2_1/c", "property": "band gap", "method": {"name": "HSE06, without phonons or spin–orbit coupling, but for the values that name the coupling", "program": "dft", "known_error": "In our tests on 150 semiconductors to which it gave 1 to 4 eV, HSE06 missed the measured gap by 0.3 eV on average, and was up to about 1 eV too narrow in ionic ones."}, "structure": {"cell": {"a": 6.696, "b": 7.32, "c": 11.844, "beta": 123.84}, "sites": [["La", "4e", 0.2849, 0.0918, 0.7512], ["Y", "2a", 0, 0, 0], ["Sc", "2d", 0.5, 0, 0.5], ["S", "4e", 0.1272, 0.0435, 0.2576], ["S", "4e", 0.2519, 0.6831, 0.0639], ["S", "4e", 0.3914, 0.1943, 0.0655]], "relaxed_in": "r²SCAN", "starting_structure": "a calculated one from the Alexandria database"}, "values": {"band_gap_eV": 3.08, "gap_type": "direct", "valence_top_at": "Γ", "conduction_bottom_at": "Γ", "least_direct_gap_eV": 3.08, "band_gap_with_spin_orbit_eV": 3.07}, "ground_state": {"method": "r²SCAN", "program": "dft", "energy_above_hull_meV_per_atom": 12, "band_gap_eV": 2.34, "magnetic_order": "none"}, "notes_on_the_results": {"notes": ["The gap with spin–orbit coupling is HSE06's, less the 0.01 eV that the coupling takes from the gap in r²SCAN on this structure."]}, "run_times": {"this_property": ["HSE06 single point with band energies (20 atoms, 24 k-points, bands at 5 k-points): 30 s on 32 vCPUs (AMD EPYC).", "r²SCAN+SOC single point with band energies (20 atoms, 24 k-points, with a search for the band edges over many further k-points): 32 s on 16 vCPUs (AMD EPYC).", "Together these used 25 vCPU-minutes.", "Of these, the runs added for a study of the band edges with spin–orbit coupling (methods run: r²SCAN+SOC) used 8.5 vCPU-minutes.", "A calculation may also rest on runs that weren't added for it."]}}